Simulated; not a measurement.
{"material": "amorphous SiO₂/largely crystalline HfO₂ with an oxide layer of 75% Ga and 25% Mo", "family": "dipole layers between amorphous silica and largely crystalline hafnia", "design": {"dopant": "Mo", "codopant": "Ga", "share": 75}, "added_cations_1e14_per_cm2": {"Ga": 5.44, "Mo": 1.81}, "method": "Learned potentials made this structure. NEP89 quenched the two films, and PET-MAD relaxed them, and then, with every mass set to 25 u, melted the middle of the stack at 5000 K, held it at 3200 K for 4.5 ps, cooled it to 1400 K in 9 ps and then to 100 K, and relaxed it. r²SCAN at 500 eV (PAW, Γ point, dipole correction) then relaxed it for up to 12 steps, towards 0.12 eV/Å. Atoms tagged 0 stayed where the potentials put them, and those tagged 2 moved as one body. The undoped stacks' and crystalline oxides' values were calculated beforehand in the DFT code, with the same PAW files. A threshold shift is the vacuum step of a blank, which is the same stack with a layer of HfO₂, less this stack's.", "check_against_measurements": "This method missed its check: for six elements, differences between mean shifts were 0.32 V off, where 0.25 was allowed and predicting no change gives 0.44. That supports a large change's direction, and not its size. The other quantities are unchecked. No measured shift was compared for Ga. No measured shift was compared for Mo.", "limits": "There is no silicon channel, gate metal or fixed charge, and the layer was put at the interface by hand. The potentials have no explicit long-range electrostatics. PET-MAD's energies favour large dipoles more than r²SCAN's do, so it probably exaggerates differences between layers. The slab's free faces can set its gap. The melt's height is fixed by an assumed volume for each oxide, which the added thickness mostly repeats.", "note": "This is one small glass. Its step scatters from glass to glass by 0.6 to 1.2 V, depending on the layer, so only the mean of many is a prediction. A state's shares are as the DFT code divides it among the atoms, and another division would give other shares.", "zero_of_the_shifts": "The blank only adds HfO₂ to HfO₂, which should shift nothing, yet its vacuum step lies 0.26 ± 0.05 V from that of the stack with no layer, for an unknown cause. So the zero of these shifts is unsure by about that much, and those from the blank were mostly more negative than the measured ones.", "threshold_shift_of_all_cells_V": {"mean": 0.204, "standard_error": 0.068, "cells": 126, "mean_from_the_stack_with_no_layer": 0.467}, "r2SCAN": {"vacuum_step_hafnia_less_silica_eV": -1.302, "slab_gap_eV": 3.042, "highest_filled_state_shares": {"Si": 0.0, "O": 0.95, "Hf": 0.03, "Mo": 0.0, "Ga": 0.02}, "lowest_empty_state_shares": {"Si": 0.01, "O": 0.39, "Hf": 0.03, "Mo": 0.55, "Ga": 0.02}, "threshold_shift_V": 0.055, "largest_force_left_eV_per_angstrom": 0.117, "dopants": {"Ga": {"effective_coordination_number": 4.31, "oxygen_bond_angstrom": 1.877, "share_of_its_oxygens_on_Si": 0.14, "share_of_its_oxygens_on_Hf": 0.73}, "Mo": {"effective_coordination_number": 4.17, "oxygen_bond_angstrom": 1.793, "share_of_its_oxygens_on_Si": 0.11, "share_of_its_oxygens_on_Hf": 0.44}}, "Si_O_Si_bridges": 45, "oxygens_on_one_Si": 6, "O_O_bonds": 0}, "structure_from_the_learned_potentials": {"cell_angstrom": [10.5, 10.5, 29.0], "elements": "Si O O O O O O Si O Si O O Si O Si Si O O O O O O O Si O Si Si Si O Si O O Si O Si O O O Si Si O O O O O O Si Si O O O O O O Si Si O O O O O Si Si O O O O Si O Si O Si Hf O O Hf O O Hf Hf Hf O O Hf O O Hf O O O O O O Hf Hf O O Hf O O O O O O O O Hf O O Hf O O Hf Hf O O Hf O O O O O O Hf O Hf O O O Hf O O O Hf Hf Hf Hf O O O O O Hf Hf O Mo O Ga O O Ga Ga O O O O Mo O Ga O O Ga O O O Ga O", "tags": "11101010101011101001100101010110001111101001011000011100110100110100000121111222111222112121221211121112111222122122121122212111121221212121222211111111111111111111111", "positions_angstrom": [[8.25, 3.569, 11.56], [2.926, 10.34, 10.887], [0.365, 5.88, 13.588], [4.388, 4.452, 6.063], [2.867, 5.902, 12.336], [7.135, 4.186, 5.996], [4.327, 1.933, 12.034], [8.097, 5.47, 6.371], [6.359, 0.108, 15.478], [2.338, 1.19, 5.807], [6.428, 0.908, 9.829], [5.652, 2.505, 7.44], [5.621, 7.377, 9.627], [7.048, 6.579, 9.854], [9.356, 6.311, 12.856], [0.326, 8.301, 8.432], [8.097, 9.619, 11.092], [5.387, 7.601, 8.041], [7.51, 8.94, 6.974], [5.369, 6.99, 12.506], [2.173, 3.882, 13.847], [2.685, 3.723, 7.775], [7.8, 0.941, 7.565], [0.604, 2.879, 10.967], [9.202, 10.196, 5.419], [6.553, 10.102, 10.873], [0.176, 9.542, 5.75], [1.637, 4.971, 12.825], [9.549, 5.746, 5.67], [3.131, 1.434, 11.093], [9.701, 7.392, 11.696], [5.148, 8.707, 5.779], [6.307, 1.23, 8.212], [0.181, 9.492, 7.364], [1.728, 9.26, 10.859], [7.032, 2.805, 12.332], [9.491, 8.301, 9.319], [5.005, 4.416, 12.113], [7.344, 5.182, 9.086], [5.132, 10.328, 6.035], [8.71, 4.916, 12.335], [1.743, 5.409, 5.835], [5.978, 4.854, 8.277], [0.937, 4.393, 11.469], [0.517, 6.892, 7.642], [3.418, 1.999, 9.598], [5.439, 2.96, 12.684], [0.481, 6.482, 6.068], [0.49, 7.967, 5.282], [2.345, 2.781, 5.35], [3.814, 0.568, 5.49], [5.726, 8.854, 10.261], [1.63, 8.494, 9.433], [9.552, 2.6, 11.365], [2.765, 4.144, 6.205], [6.256, 7.944, 6.71], [7.718, 3.991, 10.094], [4.442, 6.43, 10.26], [8.501, 5.274, 7.947], [6.024, 10.446, 12.348], [6.557, 0.323, 5.372], [7.849, 10.387, 6.303], [4.412, 5.915, 11.821], [0.208, 9.764, 11.15], [1.267, 0.123, 5.178], [0.896, 2.638, 9.382], [5.297, 0.058, 7.661], [2.272, 2.344, 8.52], [1.971, 1.234, 7.391], [5.749, 4.013, 6.886], [7.004, 6.656, 6.091], [9.427, 8.768, 10.868], [10.01, 2.278, 23.387], [6.966, 1.577, 17.954], [6.705, 4.004, 20.139], [3.136, 2.48, 15.078], [4.383, 5.606, 18.629], [3.612, 4.027, 23.814], [2.169, 7.525, 22.292], [4.76, 5.775, 23.38], [8.781, 7.667, 18.248], [0.584, 4.315, 16.814], [9.675, 3.747, 19.98], [10.008, 5.777, 23.396], [6.01, 5.776, 21.795], [6.052, 0.525, 23.761], [3.213, 0.81, 18.273], [1.777, 4.158, 20.003], [8.86, 7.528, 23.822], [7.4, 7.411, 16.469], [8.863, 0.534, 23.822], [9.824, 1.54, 18.275], [8.861, 4.026, 23.817], [4.758, 9.272, 23.386], [10.419, 2.474, 16.506], [0.759, 9.27, 21.81], [7.31, 7.609, 20.101], [0.809, 6.153, 16.039], [7.415, 9.403, 18.032], [0.803, 4.028, 23.76], [6.462, 3.908, 16.86], [10.092, 7.402, 16.729], [4.951, 8.703, 17.768], [3.287, 9.274, 21.998], [2.177, 6.25, 17.541], [7.313, 0.488, 20.192], [2.915, 4.262, 18.112], [8.539, 2.278, 21.998], [0.803, 0.527, 23.76], [7.425, 7.527, 22.288], [3.974, 1.248, 16.518], [3.611, 7.525, 23.812], [10.01, 9.276, 23.397], [6.714, 2.036, 16.022], [8.538, 9.279, 22.011], [3.284, 5.776, 21.997], [5.95, 9.222, 19.629], [0.766, 2.276, 21.805], [3.384, 3.946, 16.266], [4.755, 7.635, 20.047], [0.758, 5.78, 21.808], [3.29, 2.274, 22.003], [6.052, 4.032, 23.76], [5.952, 2.194, 19.622], [3.612, 0.523, 23.816], [0.569, 2.374, 19.727], [5.579, 8.37, 14.757], [8.827, 5.037, 15.741], [2.344, 9.44, 18.196], [7.426, 0.528, 22.294], [4.736, 0.38, 19.575], [8.537, 5.778, 22.007], [6.051, 7.522, 23.756], [6.059, 5.897, 19.697], [7.423, 4.028, 22.288], [3.318, 7.618, 18.581], [4.758, 2.275, 23.393], [1.78, 2.337, 18.076], [6.012, 2.282, 21.81], [7.517, 5.851, 18.275], [0.802, 7.528, 23.77], [6.012, 9.271, 21.803], [2.174, 4.025, 22.288], [2.175, 0.524, 22.289], [0.751, 9.677, 14.26], [7.284, 5.449, 16.369], [2.122, 8.372, 12.199], [6.262, 8.923, 16.451], [1.311, 1.73, 15.418], [6.131, 5.596, 14.985], [5.407, 10.02, 13.962], [6.493, 7.033, 13.892], [1.704, 1.928, 11.708], [10.037, 6.736, 19.373], [4.199, 2.806, 18.92], [2.019, 7.738, 20.14], [2.201, 8.911, 13.961], [9.765, 9.407, 19.046], [0.104, 5.274, 20.109], [2.214, 7.486, 15.032], [5.261, 2.598, 14.287], [8.47, 0.339, 18.684], [8.616, 2.184, 15.679], [8.31, 7.057, 13.797], [3.512, 10.19, 14.079], [0.994, 9.296, 19.735], [1.709, 0.576, 20.124]]}, "structure_after_r2SCAN": {"cell_angstrom": [10.5, 10.5, 29.0], "elements": "Si O O O O O O Si O Si O O Si O Si Si O O O O O O O Si O Si Si Si O Si O O Si O Si O O O Si Si O O O O O O Si Si O O O O O O Si Si O O O O O Si Si O O O O Si O Si O Si Hf O O Hf O O Hf Hf Hf O O Hf O O Hf O O O O O O Hf Hf O O Hf O O O O O O O O Hf O O Hf O O Hf Hf O O Hf O O O O O O Hf O Hf O O O Hf O O O Hf Hf Hf Hf O O O O O Hf Hf O Mo O Ga O O Ga Ga O O O O Mo O Ga O O Ga O O O Ga O", "tags": "11101010101011101001100101010110001111101001011000011100110100110100000121111222111222112121221211121112111222122122121122212111121221212121222211111111111111111111111", "positions_angstrom": [[8.252, 3.644, 11.569], [2.887, 10.415, 10.885], [0.338, 5.996, 13.535], [4.388, 4.452, 6.063], [2.831, 6.014, 12.302], [7.135, 4.186, 5.996], [4.328, 2.017, 12.03], [8.097, 5.47, 6.371], [6.348, 0.303, 15.433], [2.338, 1.19, 5.807], [6.417, 0.949, 9.825], [5.652, 2.505, 7.44], [5.612, 7.417, 9.626], [7.037, 6.611, 9.846], [9.331, 6.411, 12.816], [0.326, 8.301, 8.432], [8.066, 9.647, 11.074], [5.387, 7.601, 8.041], [7.51, 8.94, 6.974], [5.321, 7.1, 12.481], [2.133, 3.994, 13.793], [2.685, 3.723, 7.775], [7.8, 0.941, 7.565], [0.601, 2.947, 10.958], [9.202, 10.196, 5.419], [6.531, 10.147, 10.86], [0.176, 9.542, 5.75], [1.598, 5.083, 12.774], [9.549, 5.746, 5.67], [3.122, 1.503, 11.101], [9.712, 7.444, 11.631], [5.148, 8.707, 5.779], [6.307, 1.23, 8.212], [0.181, 9.492, 7.364], [1.693, 9.329, 10.848], [7.018, 2.9, 12.337], [9.471, 8.334, 9.285], [4.973, 4.515, 12.081], [7.338, 5.212, 9.081], [5.132, 10.328, 6.035], [8.692, 4.995, 12.345], [1.743, 5.409, 5.835], [5.978, 4.854, 8.277], [0.921, 4.48, 11.414], [0.517, 6.892, 7.642], [3.424, 2.035, 9.599], [5.424, 3.076, 12.658], [0.481, 6.482, 6.068], [0.49, 7.967, 5.282], [2.345, 2.781, 5.35], [3.814, 0.568, 5.49], [5.705, 8.902, 10.246], [1.615, 8.519, 9.445], [9.552, 2.676, 11.379], [2.765, 4.144, 6.205], [6.256, 7.944, 6.71], [7.722, 4.041, 10.102], [4.418, 6.492, 10.239], [8.501, 5.274, 7.947], [6.001, 10.527, 12.319], [6.557, 0.323, 5.372], [7.849, 10.387, 6.303], [4.376, 6.014, 11.804], [0.171, 9.839, 11.102], [1.267, 0.123, 5.178], [0.895, 2.647, 9.381], [5.297, 0.058, 7.661], [2.272, 2.344, 8.52], [1.971, 1.234, 7.391], [5.749, 4.013, 6.886], [7.004, 6.656, 6.091], [9.404, 8.821, 10.826], [9.953, 2.533, 23.332], [6.926, 1.802, 17.898], [6.646, 4.252, 20.077], [3.113, 2.646, 15.045], [4.346, 5.833, 18.577], [3.555, 4.282, 23.759], [2.112, 7.78, 22.237], [4.703, 6.03, 23.325], [8.75, 7.925, 18.2], [0.588, 4.518, 16.773], [9.634, 4.012, 19.934], [9.951, 6.032, 23.341], [5.953, 6.031, 21.74], [5.995, 0.78, 23.706], [3.167, 1.046, 18.241], [1.738, 4.4, 19.944], [8.803, 7.783, 23.767], [7.385, 7.635, 16.405], [8.806, 0.789, 23.767], [9.773, 1.786, 18.233], [8.804, 4.281, 23.762], [4.701, 9.528, 23.331], [10.416, 2.678, 16.463], [0.702, 9.525, 21.755], [7.262, 7.861, 20.041], [0.748, 6.366, 16.009], [7.373, 9.644, 17.977], [0.746, 4.284, 23.705], [6.499, 4.112, 16.799], [10.079, 7.653, 16.695], [4.92, 8.9, 17.716], [3.23, 9.529, 21.943], [2.127, 6.471, 17.5], [7.277, 0.738, 20.138], [2.87, 4.491, 18.04], [8.482, 2.533, 21.943], [0.746, 0.782, 23.705], [7.368, 7.782, 22.234], [3.942, 1.426, 16.487], [3.554, 7.78, 23.758], [9.953, 9.532, 23.342], [6.708, 2.247, 15.964], [8.481, 9.534, 21.956], [3.227, 6.031, 21.942], [5.902, 9.459, 19.578], [0.709, 2.531, 21.75], [3.381, 4.124, 16.216], [4.701, 7.877, 20.006], [0.701, 6.035, 21.753], [3.233, 2.529, 21.948], [5.995, 4.287, 23.706], [5.906, 2.439, 19.563], [3.555, 0.778, 23.762], [0.511, 2.628, 19.68], [5.54, 8.547, 14.718], [8.859, 5.301, 15.709], [2.305, 9.672, 18.15], [7.369, 0.783, 22.239], [4.701, 0.62, 19.523], [8.48, 6.033, 21.952], [5.994, 7.777, 23.701], [6.017, 6.142, 19.639], [7.366, 4.284, 22.233], [3.276, 7.84, 18.536], [4.701, 2.53, 23.338], [1.728, 2.566, 18.031], [5.955, 2.537, 21.755], [7.485, 6.09, 18.223], [0.745, 7.783, 23.715], [5.956, 9.526, 21.748], [2.117, 4.28, 22.233], [2.118, 0.779, 22.234], [0.706, 9.844, 14.231], [7.29, 5.668, 16.322], [2.08, 8.48, 12.212], [6.236, 9.13, 16.408], [1.299, 1.886, 15.409], [6.143, 5.785, 14.932], [5.366, 10.202, 13.947], [6.465, 7.221, 13.845], [1.708, 2.019, 11.72], [9.988, 7.001, 19.339], [4.156, 3.031, 18.851], [1.968, 7.98, 20.086], [2.16, 9.081, 13.949], [9.719, 9.665, 18.988], [0.077, 5.533, 20.045], [2.175, 7.652, 15.006], [5.242, 2.757, 14.265], [8.417, 0.589, 18.621], [8.604, 2.381, 15.637], [8.279, 7.218, 13.698], [3.47, 10.37, 14.041], [0.948, 9.536, 19.674], [1.657, 0.823, 20.072]]}, "run_times": ["melt and quench of 2 cells with the learned potential PET-MAD, 64 runs (167 atoms): 2,276 to 6,122 s each on 4 vCPUs (AMD EPYC, Intel Xeon).", "r²SCAN relaxation, 128 runs (167 atoms): 87 to 890 s each on 16 vCPUs (AMD EPYC, Intel Xeon).", "HSE06 single point, 4 runs (167 atoms): 673 to 1,024 s each on 16 vCPUs (AMD EPYC, Intel Xeon)."]}